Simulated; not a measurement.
{"formula": "PdH", "space_group": "Fm-3m", "property": "the thermal expansion, the Grüneisen parameter, and the volume and bulk modulus when warm", "method": {"name": "quasi-harmonic phonons, starting from the crystal as relaxed in r²SCAN", "program": "The DFT code; the learned potential PET-OMAD; the learned potential PET-MAD; the learned potential PET-OMat", "settings": {"functional": "r2SCAN", "axes": false}, "run_in": "r²SCAN", "in_general": "Phonons at a few wavevectors are calculated with the crystal pulled and pushed, after relaxing it in the chosen functional. Grüneisen's relation gives the expansion, at the volume of 0 K. Further anharmonicity and magnetic disorder are left out. For 50 simple crystals at 300 K, PBEsol and r²SCAN were typically 5–10% off measurement, and one time in ten a quarter off (Adachi, 2009; Corruccini and Gniewek, 1961; others). The DFT code gives the forces and stresses. Our own scripts take the compliance and the phonons by finite differences, and sum over the modes. Learned potentials, on structures that they relaxed, usually guide the choice of wavevectors and swelling."}, "structure": {"cell": {"a": 4.101}, "sites": [["Pd", "4a", 0, 0, 0], ["H", "4b", 0.5, 0.5, 0.5]], "relaxed_in": "r²SCAN", "starting_structure": "a measured one from the Crystallography Open Database"}, "values": {"mean_linear_thermal_expansion_at_300_K_by_r²SCAN_in_10⁻⁶/K": null, "mean_linear_thermal_expansion_from_300_to_1000_K_by_r²SCAN_in_10⁻⁶/K": null, "mean_Grüneisen_parameter_at_300_K_by_r²SCAN": null, "thermal_pressure_coefficient_at_300_K_by_r²SCAN_in_MPa/K": null, "Reuss_bulk_modulus_at_300_K_by_r²SCAN_in_GPa": null, "heat_capacity_at_constant_pressure_at_300_K_by_r²SCAN_in_J/(K·mol_of_atoms)": null, "volume_at_300_K_with_vibrations_by_r²SCAN_in_Å³_per_atom": null, "mean_linear_thermal_expansion_at_300_K_in_the_full_quasi-harmonic_approximation_by_r²SCAN_in_10⁻⁶/K": null, "share_of_the_positive_part_of_the_expansion_at_300_K_that_modes_with_a_negative_Grüneisen_parameter_cancel_by_r²SCAN_in_%": null}, "notes_on_the_results": {"notes": ["Thermal expansion, quasi-harmonic to first order, in the DFT code with r²SCAN. The expansion isn't settled, since at the volume that the crystal has at rest there is an imaginary mode of 231i cm⁻¹ at q = (3/4, 1/4, 1/4), which has 94% of its kinetic energy on H. The energy's curvature along it is −0.211 eV/Å², which here the atoms' finite shifts or the k-points could feign, so whether the crystal is unstable isn't known. Also, in the learned potentials PET-OMAD, PET-MAD and PET-OMat, which relax the structure in place of DFT, the crystal has imaginary modes of 47i, 374i and 489i cm⁻¹ at rest or under a slight strain, and in DFT a frozen phonon at q = (3/4, 1/4, 1/4) that moves H the furthest lowers its energy by only 0.9 meV per atom with nothing relaxed. With little or no gap, the k-points can feign a fall of several meV per atom, and this tool trusts one only from 10, so whether the crystal is unstable isn't known. Here q is in the reciprocal axes of the conventional cell."]}, "run_times": {"this_calculation": ["The learned potential PET-OMAD, relaxation, and quasi-harmonic phonons in supercells (2-atom unit cell): 28 s on 4 vCPUs (Intel Xeon).", "The learned potential PET-MAD, relaxation, and quasi-harmonic phonons in supercells (2-atom unit cell): 34 s on 4 vCPUs (Intel Xeon).", "The learned potential PET-OMat, relaxation, and quasi-harmonic phonons in supercells (2-atom unit cell): 26 s on 4 vCPUs (Intel Xeon).", "The learned potential PET-MAD, search for soft phonons and shears in small supercells, with nothing relaxed (2-atom unit cell, 11 irreducible q-points): 26 s on 4 vCPUs (Intel Xeon).", "The learned potential PET-OMat, search for soft phonons and shears in small supercells, with nothing relaxed (2-atom unit cell, 11 irreducible q-points): 20 s on 4 vCPUs (Intel Xeon).", "r²SCAN single point, 21 runs: from 4 s (2 atoms, 23×23×23 k-mesh) to 33 s (8 atoms, 420 k-points) on 4 vCPUs, summing to 4.5 min.", "r²SCAN single point, 3 runs (8 atoms): from 5 s (1,568 k-points) to 13 s (1,250 k-points) on 16 vCPUs, summing to 28 s.", "Together these used 34 vCPU-minutes."]}}